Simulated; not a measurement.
{"formula": "ZnInGaO4", "space_group": "R3m", "property": "point defect", "of": {"defect": "Pb on Ga's site"}, "method": {"name": "HSE06 supercell at one k-point, with the atoms relaxed from where r²SCAN left them after a search in PBEsol, and corrected for its size, with r²SCAN's changes of energy in a larger supercell of 175 atoms", "program": "VASP 6.6.1, with our DFT code for the band gap and the permittivities, and pydefect 0.10.1 for the correction", "known_error": "This sort of defect wasn't checked systematically, but donors' levels deeper than 0.1 eV were 0.3 eV from measured ones on average, and anion vacancies' 0.5 eV; those tests had no larger supercell and no relaxation in the hybrid. This method failed a later check on impurities of many sorts, though it would have passed without the cases in Ge. It missed 11 of 52 measured levels, and we allowed at most a fifth. With each missed one put at a band edge, it was off by 17% of the gap on average, and a guess of mid-gap by 24%. That leaves out 54 more, which it hadn't settled or hadn't been run for. Of the 33 in hosts other than Ge it missed 2, and was off by 9%, against that guess's 24%."}, "notes": ["Charges from +1 to −1 were calculated, in a supercell of 63 atoms whose images lie 9.9 Å apart. There, at one mean-value k-point, away from Γ, VASP relaxed twelve defect structures with PBEsol, and then, with r²SCAN, the best at each charge that the defect held. A relaxation stops, often at its first step in the second functional, once it is predicted to gain under 4 meV more in the first or 8 meV in the second, and that gain is counted. One that runs out of steps may have up to 50 meV left. The size correction (after Kumagai and Oba) uses a static permittivity of 9.4 to 13.0 by axis.", "Spin–orbit coupling is left out, and could move a level in the 6p shell of Pb by half an eV or more, though hardly one in its 6s shell.", "Only the nearest neighbours are listed, so longer bonds may be left out.", "The remaining notes are on the crystal's structure and ground state.", "The gap of an oxide of Zn, Cd, In or tetravalent Sn in r²SCAN is often half the real one."], "caution": "Some of these results are doubtful; see the notes after them.", "values": {"host_band_gap_eV": 3.03, "stable_charges": null, "transition_levels": [{"charges": "+1/0", "above_valence_band_eV": null, "below_conduction_band_eV": null}, {"charges": "0/-1", "above_valence_band_eV": null, "below_conduction_band_eV": null}]}, "structure": {"cell": {"a": 3.311, "c": 25.764}, "sites": [["Zn", "3a", 0, 0, 0], ["In", "3a", 0, 0, 0.2157], ["Ga", "3a", 0, 0, 0.4316], ["O", "3a", 0, 0, 0.0977], ["O", "3a", 0, 0, 0.3553], ["O", "3a", 0, 0, 0.5074], ["O", "3a", 0, 0, 0.9235]], "relaxed_in": "r²SCAN", "starting_structure": "a calculated one from the Materials Project"}, "ground_state": {"method": "r²SCAN", "program": "our DFT code", "energy_above_hull_meV_per_atom": 22, "magnetic_order": "none"}, "notes_on_the_results": {"notes": ["VASP then relaxed the perfect cell and four of the defect's structures in HSE06, on the same lattice. The perfect cell's atoms moved by up to 0.02 Å, which gained 0.02 eV, and the defect's structures were given the same moves beforehand. The valence-band top is the perfect cell's highest level, moved by r²SCAN's step from its k-point to the true top. The gap of 3.03 eV is HSE06's by our DFT code on r²SCAN's structure, plus the 0.02 eV by which relaxing widened it at the cell's k-point.", "With r²SCAN, VASP also relaxed the states that are stable or nearly so in a larger supercell, of 175 atoms whose images lie 12.8 Å apart, and corrected them likewise. That changed their energies by −0.09 eV at +1, −0.13 eV at 0 and −0.22 eV at −1. HSE06 wasn't run in that cell, and its energies at those charges are given the same changes.", "As the Fermi level rises through the gap, the defect's charge seems to go from +1 to 0, then −1. (+1/0) isn't settled: at a charge of 0, the study in r²SCAN, with self-interaction taken out, traps its electron, and the hybrid binds it less than that study does, and by under 0.6 eV if at all, starting from a structure from that study. Whatever that state's energy, the charges +1 and −1 cross 2.64 eV above the valence-band top and 0.39 eV below the conduction-band bottom, so the donor level is at least that deep. (0/−1) isn't settled: at a charge of 0, the study in r²SCAN, with self-interaction taken out, traps its electron, and the hybrid binds it less than that study does, and by under 0.6 eV if at all, starting from a structure from that study. The charge of −1 may not be stable at all, since the state at a charge of 0 may lie lower.", "Counting from the valence-band top, the study from r²SCAN's energies, in HSE06's gap of 3.01 eV on r²SCAN's structure, has (+1/0) at 2.07 eV. That study's energy at a charge of 0 isn't plain r²SCAN's, whose self-interaction tends to spread a carrier. The trapped electron's energy is taken from its orbital, as calculated in the same structure without that carrier. Not all of that study's levels are settled.", "At a charge of +1, it has 5 O at 2.07 Å, where Ga had 5 O at 1.91 to 1.97 Å. At a charge of −1, it has 5 O at 2.25 to 2.38 Å, where Ga had 5 O at 1.91 to 1.97 Å.", "The defect's own relaxation in HSE06 gained 0.03 eV at +1 and 0.02 eV at −1. With self-interaction taken out, the study in r²SCAN traps an electron 0.93 eV from the conduction-band bottom, at a charge of 0. Methods can differ by half an eV or more on such a carrier, even on one structure.", "These further numbers aren't settled. A state at a charge of 0 isn't counted, since a carrier is bound less than in r²SCAN with its self-interaction taken out. If it is counted, then by HSE06's own states, at +1, 0 and −1, (+1/0) lies 0.45 eV below the conduction-band bottom, and (0/−1) lies 0.32 eV below the conduction-band bottom.", "No starting structure put a second electron into the first one's distortion, so a state with two may lie lower than any here, which would deepen its level or add one.", "HSE06 often makes so wide a gap too narrow, by a few tenths of an eV or, in the widest, by over 2 eV, so levels may lie further from one edge or both than is given, and one just inside the true gap may be missed.", "The functionals r²SCAN and DD-RSH-CAM agree that this defect can turn positive (a donor level), but not on whether it can also turn negative (an acceptor level): in r²SCAN it is stable at a charge of +1 and 0; in DD-RSH-CAM at +1, 0 and −1. A level counts here however deep it is, and needn't dope the crystal. Further charges may be stable in each. The defect has no settled list of charges in HSE06. No level has a value in two of them. These results aren't independent: each hybrid starts from r²SCAN's structures and spins and tries no other charge, and r²SCAN takes HSE06's band edges.", "Across a series of dopants on Ga's site in this crystal, r²SCAN and HSE06 agree on the trend of the levels that both give as values. Among 9 dopants, 36 pairs of those levels have the same charges and lie at least 5% of the gap apart in some functional, and both put 36 of these pairs in the same order. That leaves out any level that one of them doesn't settle, on which they may agree less. On whether a dopant can turn positive, negative, both or neither anywhere in the gap, they agree for 14 of the 14 whose stable charges both give. DD-RSH-CAM has too few of those levels to be compared."]}, "run_times": {"this_property": ["Our DFT code, r²SCAN single point (7 atoms, 121 k-points): 4 s on 4 vCPUs (AMD EPYC).", "Our DFT code, HSE06 single point with band energies (7 atoms, 121 k-points, bands at 3 k-points): 31 s on 16 vCPUs (AMD EPYC).", "Our DFT code, r²SCAN single point with band energies (7 atoms, 432 k-points, bands at 4 k-points): 5 s on 4 vCPUs (AMD EPYC).", "Our DFT code, r²SCAN DFPT Γ-point phonons, permittivity and Born charges with their ground state (7 atoms, 256 k-points, further k-points of its own for the field's response): 15 s on 16 vCPUs (AMD EPYC).", "pydefect, finite-size charge corrections, 21 runs: 2 to 6 s each on 4 vCPUs (AMD EPYC), summing to 54 s.", "Its runs, timed or not, include those on the perfect crystal, and the semilocal search for the defect's structures."]}}